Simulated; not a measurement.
{"formula": "Ca5Ir3O12", "space_group": "P-62m", "property": "pair of antisites", "of": {"defect": "Ca and Ir on each other's sites", "charge": 0}, "method": {"name": "r²SCAN supercell, relaxed in a fixed cell", "program": "dft", "known_error": "It wasn't checked against measurement; in seven tests a larger cell changed it by up to 0.34 eV, and may change it by more where the two atoms aren't neighbours or leave their sites."}, "notes": ["Two nearby atoms of unlike elements, from among Ca and Ir, were exchanged in a ferrimagnetic supercell of 60 atoms that repeats every 9.4 Å, and all atoms were relaxed in the fixed cell.", "An element's sites are numbered in the order in which the structure lists them.", "The values leave out spin–orbit coupling.", "The remaining notes are on the crystal's structure and ground state.", "Without a U, r²SCAN can turn an insulating oxide or halide with moments into a metal.", "The magnetic orders were compared without spin–orbit coupling, which is strong on Ir, and can change which is lowest.", "r²SCAN can give a metal moments that are too large, or that the real one lacks, and can choose the wrong order."], "caution": "The crystal's structure or ground state is in some doubt; see the notes after the results.", "structure": {"cell": {"a": 9.393, "c": 3.205}, "sites": [["Ca", "2c", "1/3", "2/3", 0], ["Ca", "3f", 0.285, 0, 0], ["Ir", "3g", 0.6683, 0, 0.5], ["O", "3f", 0.538, 0, 0], ["O", "3f", 0.8017, 0, 0], ["O", "6k", 0.2058, 0.4452, 0.5]], "relaxed_in": "r²SCAN", "starting_structure": "a calculated one from the Open Quantum Materials Database"}, "values": {"energy_to_exchange_two_nearby_atoms_eV": 3.02}, "ground_state": {"method": "r²SCAN", "program": "dft", "energy_above_hull_meV_per_atom": 0, "magnetic_order": "ferrimagnetic", "kind_of_order_is_decided_in_this_method": false}, "notes_on_the_results": {"notes": ["The cheapest pair is Ca2–Ir (3.33 Å), whose exchange takes 3.02 eV.", "The mean distance to the atoms that were nearest to each site goes from 2.38 to 2.19 Å with Ir on Ca2's site and from 2.00 to 2.29 Å with Ca on Ir's site. The distances that shorten by 0.4 Å or more, to under 3.6 Å, are 1 Ir–O from 2.38 to 1.96 Å, 1 Ir–Ir from 3.94 to 3.54 Å, 1 Ca–O from 3.99 to 3.50 Å, 1 O–O from 3.35 to 2.92 Å and 1 O–O from 4.31 to 3.47 Å.", "The exchanged atoms' moments: Ir +0.1 μB, against +0.7 on its own site. Each is counted in a sphere whose size follows the atom's shortest bond, so part of a change can come from that. It changes the crystal's net moment by −3.90 μB.", "A learned potential (PET-OMat) gave DFT its first guesses, and found no other low minimum by pushing the atoms around this pair, leaving aside any in which it goes back. Also relaxed: another Ca2–Ir (3.33 Å), at the same energy; a third Ca2–Ir (3.33 Å), 0.03 eV higher; Ca2–Ir (3.94 Å), 0.40 eV higher; Ca1–Ir (3.52 Å), 0.90 eV higher; another Ca1–Ir (3.52 Å), 0.97 eV higher.", "The remaining notes are on the crystal's structure and ground state.", "The magnetic order is undecided, since the lowest states are too close to rank with confidence.", "Spin–orbit coupling takes the ground state's density of states at the Fermi level from 0.15 to 0.20 per eV per atom."]}, "run_times": {"this_property": ["The learned potential PET-OMat, relaxations of a supercell with an antisite pair (60 atoms, 6 defect positions): 46 s on 16 vCPUs (Intel Xeon).", "r²SCAN relaxation in a fixed cell, with its SCF unconverged (60 atoms, 3×3×3 k-mesh, spin-polarised, 1 step): 27 min on 16 vCPUs (AMD EPYC).", "r²SCAN relaxation in a fixed cell (60 atoms, 3×3×3 k-mesh, spin-polarised, 11 steps): 40 min on 32 vCPUs (AMD EPYC).", "r²SCAN relaxation in a fixed cell, 9 runs (60 atoms, 3×3×3 k-mesh, spin-polarised): from 5.7 min (5 steps) to 26 min (9 steps) on 16 vCPUs (AMD EPYC), summing to 2.4 h.", "r²SCAN single point, 10 runs (spin-polarised): from 92 s (20 atoms, 648 k-points) to 5.8 min (60 atoms, 3×3×3 k-mesh) on 16 vCPUs, summing to 37 min.", "r²SCAN single point, 6 runs (60 atoms, spin-polarised): from 6.8 min (3×3×3 k-mesh) to 54 min (6×6×6 k-mesh) on 32 vCPUs, summing to 2.1 h.", "r²SCAN single point (20 atoms, 81 k-points, spin-polarised): 40 s on 4 vCPUs (AMD EPYC).", "r²SCAN single point, with its SCF unconverged, 2 runs (60 atoms, 3×3×3 k-mesh, spin-polarised): 8.7 to 8.9 min each on 16 vCPUs (AMD EPYC).", "Together these used 150 vCPU-hours.", "Its runs, timed or not, include those on the perfect crystal."]}}